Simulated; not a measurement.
{"film": "amorphous In–Zn oxide (In:Zn = 1:5)", "defect": "one added H", "series": "Added H atoms in amorphous In–Zn oxide (In:Zn = 1:5), from site to site", "method": "Plane-wave PAW DFT in our DFT code, at the one k-point (¼, ¼, ¼) and at the film's own fixed lattice. r²SCAN found the structures, with the middle of a smooth cutoff at 330 eV in the searches and then at 540 eV. HSE06, DD-PBE0 and HISS are single points at those structures, at 510 eV. DD-PBE0 has 1/ε∞ = 0.253 of exact exchange, by the film's calculated ε∞, and HISS is a double range-separated hybrid. An even number of electrons was relaxed without spin, and then tested for a lower magnetic state in r²SCAN, but in the hybrids only at saddles with a narrow gap. \"HSE06, relaxed\" is no single point, but has each structure converged again in HSE06. At each charge DFT relaxed starting structures about the site, and for a full shell that stayed there a learned potential proposed more. The lowest form at the site was taken, which needn't be the lowest in the cell. Where hops were searched, it then settled, step by step, into any lower minimum that it reaches with its electrons kept, either over less than 0.2 eV or, if that minimum is no hop away, by a way no higher than its lowest hop. Values are for the settled form unless they say otherwise. H was searched throughout one sphere, of radius 3.5 Å about an O, so its forms lie at different places. At +1 it's a hydroxyl. At −1 it was searched as H⁻ on metal, and separately as a hydroxyl beside two electrons that metals trap within 4.2 Å of the H, and a level takes the lower of those in each method unless it says otherwise. That second search mostly began by drawing two metals together as the O between them made way. It had no learned potential, hops or settling, so how fast its form arises is unknown, and charge 0 wasn't started from it. A hop moves an O or H by over 1.5 Å to another site, or changes what an H is bonded to. It keeps any trapped electrons at every minimum and saddle on its way, and in r²SCAN has a barrier back of at least 0.15 eV. Its barrier is r²SCAN's highest saddle over the start, with no zero-point energy or correction for images. Where it has several, those within 0.1 eV of that one were tested too, and some lower ones, as where its prefactor is large. Its rate adds the waiting time over any of them that lengthens the wait by a quarter or more in some method. An untested one may still be the slowest. A rate is along that one way, and counts no time in any minimum but the start. A hop's end may fall further. A single hop may be undone, so these aren't the activation energies of diffusion. Climbing-image nudged elastic bands (NEBs) ran towards the likeliest neighbouring minima. A saddle was sought at each hump, and any that converged was relaxed down both sides, until saddles, or NEBs with no hump, joined the two ends, or a few rounds had run. The lowest hops found are given, with each sort of end in turn. Rates are from harmonic transition-state theory with quantum modes and no thermal expansion, times Skodje and Truhlar's tunnelling factor for a parabolic barrier. A prefactor is one saddle's rate divided by exp(−barrier/kT), so it includes the zero-point energy, which the barrier leaves out. Every method's rate has r²SCAN's prefactor, in which any other mode within 15 cm⁻¹ of zero counts as 15. The modes are the whole cell's, at the lower cutoff. Structures and charges are r²SCAN's. In, Ga and Zn count as bonded to O within 2.65, 2.35 and 2.5 Å, and to H within 2.45, 2.2 and 2.25. A bond to O is broken or made if it passes that by 0.15 Å on both sides. Coordinates are in Å from the O, the vacant site, the H or the middle of two H.", "film's_making": "The film is modelled by 6 cubic, periodic and stoichiometric cells of 150 atoms, with no surface and no hydrogen of their own. A learned potential cooled each from a melt, at 30 K/ps from 1,900 to 700 K, at no pressure. Most compositions were cooled more slowly, but those like this one then tend to crystallise. 2 more of this film's cells were dropped for beginning to crystallise. r²SCAN relaxed the cells to zero pressure, though a cube keeps a shear stress of about 1 GPa, and aged them: it put a vacancy (neutral, and +2) or a proton at each O, or a hydride beside each metal atom, relaxed, undid that and relaxed again, and kept any form that was over 0.04 eV lower with no O–O or metal–metal bond. A wider search can still find lower ones. A sputtered or ALD film isn't made so, and its structure may differ.", "known_errors": "At 34 sites r²SCAN's search was repeated with twice the effort and another seed. Of their 50 lowest barriers, 37 stayed within 0.05 eV. The rest moved by a median of 24%, and three several-fold, mostly as the defect began in another form. At the full cutoff and with opposite finite differences, 12 hops' r²SCAN prefactors moved by 0.08 of a decade (root mean square; 20%), but the harmonic approximation itself wasn't tested. Converged again in cells eight times as large, in r²SCAN at the lower cutoff, 61 barriers moved by 0.10 eV (root mean square; 12% of their mean), and most where the defect rearranges the film widely. Nine more had saddles whose filled level lay over r²SCAN's conduction edge or within 0.3 eV of it, and at least four of those ionised. Even with their electrons kept at the defect, the nine fell by 25% on average (17% in HSE06 at those structures), and two by over 75%. At the same structures, 31 r²SCAN barriers differed in VASP by 0.05 eV (root mean square; 6%). Against the RPA at the same structures, 36 barriers of defects with H were on average 12% lower in r²SCAN, and 7 to 8% in HSE06 and DD-PBE0, while HISS's scattered by 12%. For 24 of bare vacancies, the root mean square difference was 5% in HSE06 and DD-PBE0, 10% in r²SCAN and 14% in HISS. ", "lab_check": "We found no measurement of single hops in a film, or of H⁻'s, so only H⁺'s long-range diffusion was tested. For H⁺ in crystalline In₂O₃, HSE06's diffusivity at 450 °C was 6 times the measured one, within our bar of 30 times, but its activation energy was 44% (0.21 eV) too high, which misses our bar of 25%. In amorphous InGaZnO₄, HSE06's diffusivity (a geometric mean of eight cells) was off from four measured ones by a factor of 12 (from the logarithms' root mean square), within the bar of 30, being about 12 times too low at 100 °C and 19 times too high at 400. Its activation energy was 54% (0.44 eV) over the slope through those four, which misses the bar of 25%, and the other methods' were 46 to 68% over. The search was widened after the first comparison, in which HSE06 had a factor of 14 and 61%. The four are from one study, by way of a later paper's figure, of films rich in H whose ratio we took to be 1:1:1, and don't lie on one line: deuterium's slope up to 200 °C is 0.89 eV, and H's from 300 °C is 1.29. In crystalline ZnO, where we set no bar as measured slopes disagree, HSE06's diffusivity at 300 °C was about 85 times two measured ones, which traps may lower. Models of films' anneals and transistors' drift that were built on like calculations have missed their tests against measurements.", "cell": {"atoms": "In12 Zn60 O78", "side_Å": 12.22, "film's_density_g/cm³": 5.92}, "site": "cell 6, site 120, an O that was chosen at random, apart from its cell's others", "charges": [{"charge": "+1", "start": {"hydrogen_is": "a hydroxyl", "hydrogen": [{"nearest_O_Å": 0.993, "next_O_Å": 1.67, "between_those_O_Å": 2.66, "nearest_O's_metals": "Zn at 1.97 Å (4 O), Zn at 2.09 Å (4 O), Zn at 2.22 Å (5 O)", "Bader_charge_e": 0.6}]}, "search": "17 relaxations at neighbouring places, 29 NEBs and 32 saddles", "hops": [{"hop": "the proton moves to another O", "saddles_on_the_way": 1, "at_the_highest": "H turns on its O", "H_moves_Å": [2.5], "film's_change": {"furthest_move": "O by 0.95 Å", "move_over_0.5_Å": "1 O and 4 Zn", "bonds_broken": "1 In–O and 4 Zn–O", "bonds_made": "4 Zn–O"}, "saddle": {"its_unstable_mode_moves_most": "H", "hydrogen": [{"nearest_O_Å": 0.971, "next_O_Å": 2.34, "between_those_O_Å": 2.68, "nearest_O's_metals": "Zn at 1.92 Å (4 O), Zn at 2.05 Å (4 O)", "Bader_charge_e": 0.56}], "atoms_within_3.5_Å_of_the_moving_H_xyz": "H 0.00 0.00 0.00; O -0.88 0.42 0.04; Zn -0.85 -0.09 2.03; Zn -1.67 -0.51 -1.45; Zn 0.99 1.61 -1.33; O 1.32 1.81 0.67; O -0.04 -1.79 -1.52; O 0.74 -1.23 2.10; O 0.73 0.68 -3.05; In 2.81 -1.04 1.72; Zn 1.35 1.74 2.67; Zn 0.46 -3.15 1.37", "imaginary_wavenumber_cm⁻¹": 134}, "end": {"hydrogen_is": "a hydroxyl", "hydrogen": [{"nearest_O_Å": 1.021, "next_O_Å": 1.55, "between_those_O_Å": 2.56, "nearest_O's_metals": "Zn at 2.01 Å (4 O), Zn at 2.04 Å (4 O), In at 2.15 Å (5 O)", "Bader_charge_e": 0.63}]}, "end_over_the_start_eV": {"r²SCAN": 0.03, "HSE06": 0.14, "DD-PBE0": 0.14, "HISS": 0.17, "HSE06, relaxed": 0.13}, "barrier_eV": {"r²SCAN": 0.42, "HSE06": 0.48, "DD-PBE0": 0.48, "HISS": 0.5, "HSE06, relaxed": 0.45}, "barrier's_range_across_methods": {"eV": 0.08, "percent_of_their_mean": 18}, "zero-point_change_eV": -0.01, "rates": {"100 °C": {"prefactor_THz": 19.0, "log10_of_the_rate_per_second": {"r²SCAN": 7.6, "HSE06": 6.8, "DD-PBE0": 6.8, "HISS": 6.5, "HSE06, relaxed": 7.2}, "range_in_decades": 1.1, "H's_rate_over_D's": 1.0}, "250 °C": {"prefactor_THz": 20.0, "log10_of_the_rate_per_second": {"r²SCAN": 9.3, "HSE06": 8.7, "DD-PBE0": 8.7, "HISS": 8.5, "HSE06, relaxed": 9.0}, "range_in_decades": 0.8, "H's_rate_over_D's": 1.0}, "400 °C": {"prefactor_THz": 22.0, "log10_of_the_rate_per_second": {"r²SCAN": 10.2, "HSE06": 9.7, "DD-PBE0": 9.7, "HISS": 9.6, "HSE06, relaxed": 10.0}, "range_in_decades": 0.6, "H's_rate_over_D's": 1.0}}}, {"hop": "the proton moves to another O", "saddles_on_the_way": 2, "H_moves_Å": [3.24], "film's_change": {"furthest_move": "Zn by 0.86 Å", "move_over_0.5_Å": "4 Zn and 1 O", "bonds_broken": "1 In–O and 4 Zn–O", "bonds_made": "1 In–O and 4 Zn–O"}, "saddle": {"its_unstable_mode_moves_most": "H", "hydrogen": [{"nearest_O_Å": 1.193, "next_O_Å": 1.25, "between_those_O_Å": 2.44, "nearest_O's_metals": "Zn at 2.09 Å (4 O), In at 2.21 Å (5 O), Zn at 2.22 Å (4 O), Zn at 2.48 Å (5 O)", "Bader_charge_e": 0.6}], "atoms_within_3.5_Å_of_the_moving_H_xyz": "H 0.00 0.00 0.00; O -1.16 -0.09 0.26; O 1.25 -0.03 -0.10; Zn 1.00 -1.35 -1.53; Zn -0.68 2.01 0.79; Zn -0.73 -2.07 0.76; Zn 1.82 -0.66 1.75; O 0.20 -1.63 2.39; O -0.29 -2.81 -0.93; Zn -1.29 -0.32 2.72; O -0.33 -0.92 -2.87; Zn 2.93 0.66 -1.08; O -1.03 2.95 -0.85; O -0.97 1.60 2.65; Zn -0.86 0.88 -3.15; In -3.36 -0.28 0.27; Zn -1.74 -2.03 -2.14; O 1.11 2.95 1.38", "imaginary_wavenumber_cm⁻¹": 837}, "end": {"hydrogen_is": "a hydroxyl", "hydrogen": [{"nearest_O_Å": 0.97, "next_O_Å": 2.09, "between_those_O_Å": 2.89, "nearest_O's_metals": "Zn at 2.05 Å (4 O), In at 2.12 Å (5 O), Zn at 2.18 Å (5 O)", "Bader_charge_e": 0.57}]}, "end_over_the_start_eV": {"r²SCAN": 0.26, "HSE06": 0.35, "DD-PBE0": 0.35, "HISS": 0.36, "HSE06, relaxed": 0.34}, "barrier_eV": {"r²SCAN": 0.44, "HSE06": 0.53, "DD-PBE0": 0.54, "HISS": 0.63, "HSE06, relaxed": 0.52}, "barrier's_range_across_methods": {"eV": 0.19, "percent_of_their_mean": 36}, "zero-point_change_eV": -0.14, "other_saddles_that_slow_it": [{"over_r²SCAN's_highest_eV": {"r²SCAN": -0.07, "HSE06": -0.13, "DD-PBE0": -0.14, "HISS": -0.23}, "imaginary_wavenumber_cm⁻¹": 175, "zero-point_change_eV": -0.02, "prefactor_THz": {"100 °C": 51.0, "250 °C": 52.0, "400 °C": 54.0}}], "rates": {"100 °C": {"prefactor_THz": 1400.0, "log10_of_the_rate_per_second": {"r²SCAN": 8.7, "HSE06": 7.8, "DD-PBE0": 7.7, "HISS": 6.6, "HSE06, relaxed": 8.0}, "range_in_decades": 2.0, "H's_rate_over_D's": 1.7}, "250 °C": {"prefactor_THz": 450.0, "log10_of_the_rate_per_second": {"r²SCAN": 10.0, "HSE06": 9.4, "DD-PBE0": 9.3, "HISS": 8.6, "HSE06, relaxed": 9.5}, "range_in_decades": 1.4, "H's_rate_over_D's": 1.6}, "400 °C": {"prefactor_THz": 250.0, "log10_of_the_rate_per_second": {"r²SCAN": 10.8, "HSE06": 10.2, "DD-PBE0": 10.2, "HISS": 9.7, "HSE06, relaxed": 10.3}, "range_in_decades": 1.1, "H's_rate_over_D's": 1.5}}, "notes": ["Its rates, and H's over D's (in r²SCAN), count the other saddle given too, while the barrier and the prefactor beside them are those of r²SCAN's highest alone. A height over it is from single points at both saddles, as the search left them, with spin tested only at a narrow gap. Relaxed HSE06 takes HSE06's."]}, {"hop": "the proton moves to another O", "saddles_on_the_way": 1, "H_moves_Å": [3.04], "film's_change": {"furthest_move": "Zn by 0.84 Å", "move_over_0.5_Å": "4 Zn", "bonds_broken": "1 In–O and 4 Zn–O", "bonds_made": "1 In–O and 4 Zn–O"}, "saddle": {"its_unstable_mode_moves_most": "H", "hydrogen": [{"nearest_O_Å": 1.227, "next_O_Å": 1.26, "between_those_O_Å": 2.48, "nearest_O's_metals": "Zn at 2.01 Å (4 O), Zn at 2.05 Å (4 O), Zn at 2.10 Å (4 O)", "Bader_charge_e": 0.6}], "atoms_within_3.5_Å_of_the_moving_H_xyz": "H 0.00 0.00 0.00; O -0.23 -1.13 -0.42; O 0.04 1.14 0.54; Zn -2.15 -0.29 -0.25; Zn 1.91 1.30 -0.20; Zn -0.49 0.47 2.35; Zn 0.38 -2.24 1.20; O 2.53 -0.53 0.03; Zn -0.30 1.45 -2.31; O -2.33 -0.11 1.73; Zn 2.18 -0.74 -1.93; O 0.74 -1.02 2.73; O 1.68 1.19 -2.25; O -2.43 1.12 -1.62; Zn -0.34 -2.52 -1.87; Zn 2.55 -0.53 2.06", "imaginary_wavenumber_cm⁻¹": 1144}, "end": {"hydrogen_is": "a hydroxyl", "hydrogen": [{"nearest_O_Å": 0.971, "next_O_Å": 2.24, "between_those_O_Å": 3.18, "nearest_O's_metals": "Zn at 2.04 Å (4 O), Zn at 2.10 Å (4 O), In at 2.26 Å (6 O)", "Bader_charge_e": 0.56}]}, "end_over_the_start_eV": {"r²SCAN": 0.19, "HSE06": 0.28, "DD-PBE0": 0.28, "HISS": 0.32, "HSE06, relaxed": 0.28}, "barrier_eV": {"r²SCAN": 0.7, "HSE06": 0.8, "DD-PBE0": 0.81, "HISS": 0.96, "HSE06, relaxed": 0.8}, "barrier's_range_across_methods": {"eV": 0.26, "percent_of_their_mean": 32}, "zero-point_change_eV": -0.17, "rates": {"100 °C": {"prefactor_THz": 9800.0, "log10_of_the_rate_per_second": {"r²SCAN": 6.6, "HSE06": 5.1, "DD-PBE0": 5.0, "HISS": 3.0, "HSE06, relaxed": 5.2}, "range_in_decades": 3.6, "H's_rate_over_D's": 6.1}, "250 °C": {"prefactor_THz": 1800.0, "log10_of_the_rate_per_second": {"r²SCAN": 8.6, "HSE06": 7.5, "DD-PBE0": 7.4, "HISS": 6.0, "HSE06, relaxed": 7.5}, "range_in_decades": 2.5, "H's_rate_over_D's": 3.3}, "400 °C": {"prefactor_THz": 840.0, "log10_of_the_rate_per_second": {"r²SCAN": 9.7, "HSE06": 8.9, "DD-PBE0": 8.8, "HISS": 7.7, "HSE06, relaxed": 8.9}, "range_in_decades": 2.0, "H's_rate_over_D's": 2.5}}}]}, {"charge": "−1", "start": {"hydrogen_is": "H on metal", "hydrogen": [{"nearest_O_Å": 2.474, "its_metals": "Zn at 1.71 Å (3 O), Zn at 1.74 Å (3 O), Zn at 1.75 Å (3 O)", "Bader_charge_e": -0.46}]}, "search": "22 relaxations at neighbouring places, 20 NEBs and 24 saddles", "ionising": "It can give electrons to the conduction band, as it becomes a hydroxyl. In r²SCAN the lowest such way found has its top 0.96 eV over the start. That is only an upper bound, and has no rate, since the band lies well over its true edge at this k-point.", "hops": [{"hop": "from H on metal to a hydroxyl", "saddles_on_the_way": 1, "H_moves_Å": [1.44], "film's_change": {"furthest_move": "Zn by 0.70 Å", "move_over_0.5_Å": "2 Zn", "bonds_broken": "3 Zn–O", "bonds_made": "2 Zn–O"}, "saddle": {"its_unstable_mode_moves_most": "H", "hydrogen": [{"nearest_O_Å": 1.396, "next_O_Å": 2.9, "between_those_O_Å": 3.08, "nearest_O's_metals": "Zn at 1.93 Å (4 O), Zn at 2.00 Å (4 O), Zn at 2.12 Å (6 O), Zn at 2.25 Å (4 O)", "its_metals": "Zn at 1.90 Å (4 O), Zn at 1.95 Å (3 O), Zn at 1.99 Å (3 O)", "Bader_charge_e": -0.07}], "atoms_within_3.5_Å_of_the_moving_H_xyz": "H 0.00 0.00 0.00; O 0.16 1.16 -0.76; Zn -1.86 0.32 -0.23; Zn -0.08 -1.92 0.34; Zn -0.03 -0.09 1.98; Zn 1.03 2.51 0.42; Zn 1.06 0.97 -2.47; O -2.08 -0.62 -1.92; O 0.49 1.82 2.26; O 0.90 -1.81 2.20; O -2.08 2.16 0.37; O 0.31 -2.70 -1.50; O -1.78 0.19 2.77; Zn -0.99 2.84 -1.37; O 2.81 -1.72 -0.20; Zn 3.36 0.16 -0.53; O -1.66 -2.64 1.41; O 2.87 1.80 0.57; Zn -0.69 -1.79 -2.91", "imaginary_wavenumber_cm⁻¹": 1300}, "end": {"hydrogen_is": "a hydroxyl", "hydrogen": [{"nearest_O_Å": 0.984, "next_O_Å": 2.81, "between_those_O_Å": 2.8, "nearest_O's_metals": "Zn at 1.96 Å (4 O), Zn at 2.02 Å (4 O), Zn at 2.14 Å (5 O)", "Bader_charge_e": 0.49}], "trapped_electrons": {"of_the_highest_filled_level": "Zn with 3 O has 12% (and gains 0.40 e), Zn with 3 O has 11% (and gains 0.36 e), Zn with 3 O has 9% (and gains 0.27 e)", "closest_of_those_metals": "Zn–Zn at 2.44 Å, against 2.64 in the perfect film"}}, "end_over_the_start_eV": {"r²SCAN": 0.24, "HSE06": 0.25, "DD-PBE0": 0.27, "HISS": 0.43, "HSE06, relaxed": 0.24}, "barrier_eV": {"r²SCAN": 0.91, "HSE06": 0.97, "DD-PBE0": 0.98, "HISS": 1.23, "HSE06, relaxed": 0.97}, "barrier's_range_across_methods": {"eV": 0.33, "percent_of_their_mean": 33}, "zero-point_change_eV": -0.13, "rates": {"100 °C": {"prefactor_THz": 7800.0, "log10_of_the_rate_per_second": {"HSE06": 2.8, "DD-PBE0": 2.6, "HISS": -0.8, "HSE06, relaxed": 2.8}, "range_in_decades": 3.6, "H's_rate_over_D's": 5.0}, "250 °C": {"prefactor_THz": 1800.0, "log10_of_the_rate_per_second": {"HSE06": 5.9, "DD-PBE0": 5.8, "HISS": 3.4, "HSE06, relaxed": 6.0}, "range_in_decades": 2.6, "H's_rate_over_D's": 2.5}, "400 °C": {"prefactor_THz": 1000.0, "log10_of_the_rate_per_second": {"HSE06": 7.8, "DD-PBE0": 7.7, "HISS": 5.8, "HSE06, relaxed": 7.8}, "range_in_decades": 2.0, "H's_rate_over_D's": 2.0}}, "notes": ["At the saddle, in r²SCAN, the highest filled level lies over the conduction edge or within 0.3 eV of it, so in a larger cell the band may take its electrons.", "At the end, in r²SCAN and HSE06, the highest filled level lies over the conduction edge or within 0.3 eV of it, so in a larger cell the band may take its electrons.", "Its prefactor is unusually large, as the modes are much softer at the saddle. The harmonic rate may be too high."]}, {"hop": "H moves among the metals", "saddles_on_the_way": 1, "H_moves_Å": [2.6], "film's_change": {"furthest_move": "O by 0.96 Å", "move_over_0.5_Å": "1 O", "bonds_broken": "2 Zn–O", "bonds_made": "1 Zn–O"}, "saddle": {"its_unstable_mode_moves_most": "H", "hydrogen": [{"nearest_O_Å": 2.43, "its_metals": "Zn at 1.78 Å (3 O), Zn at 1.87 Å (3 O)", "Bader_charge_e": -0.42}], "atoms_within_3.5_Å_of_the_moving_H_xyz": "H 0.00 0.00 0.00; Zn -1.18 -0.01 1.34; Zn 1.56 0.42 -0.93; O 1.03 -2.08 -0.72; Zn 1.54 -1.48 1.17; O -1.50 1.48 -1.32; Zn -0.97 -2.29 -0.21; O -0.41 -1.84 1.73; O 1.40 2.18 0.08; Zn -0.52 2.66 -0.05; O -0.95 1.96 1.78; O 1.68 0.09 2.41; Zn 1.06 1.86 2.06; O 1.08 -0.13 -2.80; Zn -0.49 1.03 -2.91", "imaginary_wavenumber_cm⁻¹": 97}, "end": {"hydrogen_is": "H on metal", "hydrogen": [{"nearest_O_Å": 2.45, "its_metals": "Zn at 1.58 Å (3 O), Zn at 1.79 Å (5 O)", "Bader_charge_e": -0.4}]}, "end_over_the_start_eV": {"r²SCAN": 0.74, "HSE06": 0.76, "DD-PBE0": 0.77, "HISS": 0.89, "HSE06, relaxed": 0.76}, "barrier_eV": {"r²SCAN": 0.94, "HSE06": 0.96, "DD-PBE0": 0.97, "HISS": 1.18, "HSE06, relaxed": 0.95}, "barrier's_range_across_methods": {"eV": 0.23, "percent_of_their_mean": 23}, "zero-point_change_eV": -0.09, "rates": {"100 °C": {"prefactor_THz": 540.0, "log10_of_the_rate_per_second": {"r²SCAN": 2.0, "HSE06": 1.8, "DD-PBE0": 1.7, "HISS": -1.2, "HSE06, relaxed": 1.9}, "range_in_decades": 3.1, "H's_rate_over_D's": 1.5}, "250 °C": {"prefactor_THz": 340.0, "log10_of_the_rate_per_second": {"r²SCAN": 5.4, "HSE06": 5.3, "DD-PBE0": 5.2, "HISS": 3.2, "HSE06, relaxed": 5.4}, "range_in_decades": 2.2, "H's_rate_over_D's": 1.3}, "400 °C": {"prefactor_THz": 270.0, "log10_of_the_rate_per_second": {"r²SCAN": 7.4, "HSE06": 7.3, "DD-PBE0": 7.2, "HISS": 5.6, "HSE06, relaxed": 7.3}, "range_in_decades": 1.7, "H's_rate_over_D's": 1.2}}}]}], "note_on_the_runs": "A run of rough relaxations has up to four, with the time of all and the steps of the longest.", "run_times": ["rough r²SCAN relaxations of a search, in our DFT code, 11 runs (151 atoms): 64 to 428 s each on 8 vCPUs (AMD EPYC).", "rough r²SCAN bands, with their saddles and descents, in our DFT code, 49 runs (151 atoms): 62 to 1,514 s each on 8 vCPUs (AMD EPYC, Intel Xeon).", "r²SCAN saddle search and single point, in our DFT code, 6 runs (151 atoms): 145 to 1,037 s each on 8 vCPUs (AMD EPYC, Intel Xeon).", "single points in HSE06, DD-PBE0, HISS, with the search for lower states, in our DFT code, 10 runs (151 atoms): 513 to 2,534 s each on 16 vCPUs (AMD EPYC, Intel Xeon).", "HSE06 saddle search and single point, in our DFT code, 5 runs (151 atoms): 546 to 2,646 s each on 16 vCPUs (Intel Xeon).", "r²SCAN relaxation and single point, in our DFT code, 5 runs (151 atoms): 115 to 617 s each on 8 vCPUs (AMD EPYC, Intel Xeon).", "HSE06 relaxation and single point, in our DFT code, 5 runs (151 atoms): 360 to 1,067 s each on 16 vCPUs (AMD EPYC, Intel Xeon).", "the whole cell's rough r²SCAN force constants, by finite differences, in our DFT code, 6 runs (151 atoms): 8,352 to 19,707 s each on 4 vCPUs (AMD EPYC, Intel Xeon).", "the whole cell's rough r²SCAN force constants, by finite differences, in our DFT code, 2 runs (151 atoms): 139 to 156 s each on one H100.", "single points in r²SCAN, HSE06, DD-PBE0, HISS, with the search for lower states, in our DFT code, 2 runs (151 atoms): 39 to 43 s each on one H100."]}